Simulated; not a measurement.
{"formula": "La4Sn2Si", "space_group": "C2/m", "property": "orbital make-up of the electronic states", "method": {"name": "r²SCAN, with Löwdin's projections of the states", "program": "our DFT code", "known_error": "In our tests on 61 crystals, our DFT code and VASP agreed within 0.05 eV on a centre and 1 point on a share nine times in ten, but another choice of orbitals often changes a share by 10 to 60% of itself, and typically moves a centre by 0.1 eV, or by 0.3 for an early metal's d and 0.7 for a metal's p."}, "notes": ["Our DFT code projects the states on free atoms' orbitals, made orthogonal by Löwdin's method, and our own script averages over energy, so counts and shares are approximate.", "A shell's centre is the mean energy of the middle 80% of its filled states, over all its element's atoms, and its marks are the means around their 10% and 90% points. Its count includes its share of the bonds, so a formally empty shell has one too.", "Energies are from the Fermi level, and states are counted down to −12 eV, or −17 for La 5d, Sn 5s, Sn 5p and Si 3p. A shell may have gaps between its marks, so its centre is a mean and needn't be a level. Weight in a distant band can pull a mark far out, and the centre too.", "Densities of states are of both spins, and are converged to about 5%, except beside narrow peaks and in dips. Those at the Fermi level are averaged over about 0.1 eV, so beside a steep edge they take in its tail.", "The rest of the states lies in shells that aren't named, such as most elements' outer s, or in no orbital, as between the atoms. Most metals' empty p shells aren't projected on, so their neighbours' counts and shares take in part of that weight.", "The d shell of La is wide enough to take in part of the neighbours' states, so its weight in the filled states and at the Fermi level can be too high.", "The f shell of La is empty in the free atom, so its count is mixed in from other states, and its weight in the filled states and at the Fermi level depends much on the projection.", "These states are calculated without spin–orbit coupling, which would split Sn 5p."], "caution": "The crystal's structure or ground state is in some doubt; see the notes after the results.", "structure": {"cell": {"a": 11.986, "b": 4.776, "c": 9.23, "beta": 121.17}, "sites": [["La", "4i", 0.0847, 0, 0.3683], ["La", "4i", 0.3228, 0, 0.9331], ["Sn", "4i", 0.3641, 0, 0.3437], ["Si", "2a", 0, 0, 0]], "relaxed_in": "r²SCAN", "starting_structure": "a calculated one from the Alexandria database"}, "values": {"filled_shells": {"La 5d": {"electrons_per_atom": 2.1, "centre_eV": -1.64, "lower_mark_eV": -5.5, "upper_mark_eV": -0.3}, "La 4f": {"electrons_per_atom": 0.1, "centre_eV": -1.18, "lower_mark_eV": -3.7, "upper_mark_eV": -0.3}, "Sn 5s": {"electrons_per_atom": 1.4, "centre_eV": -7.01, "lower_mark_eV": -8.0, "upper_mark_eV": -5.4}, "Sn 5p": {"electrons_per_atom": 2.9, "centre_eV": -1.7, "lower_mark_eV": -3.3, "upper_mark_eV": -0.7}, "Si 3p": {"electrons_per_atom": 2.9, "centre_eV": -1.6, "lower_mark_eV": -2.7, "upper_mark_eV": -0.8}}, "states_at_the_fermi_level_per_eV_per_atom": 0.48, "mean_states_per_eV_per_atom_in_ranges_from_the_fermi_level": {"−1.5 to 0 eV": 0.92, "−0.3 to 0 eV": 0.49, "0 to 0.3 eV": 0.68, "0 to 1.5 eV": 0.91}, "shares_at_the_fermi_level_percent": {"La 5d": 77, "Sn 5p": 6, "La 4f": 5, "Si 3p": 4, "Sn 5s": 1, "the rest": 8}, "states_at_the_fermi_level_per_eV_per_atom_of_its_element": {"La 5d": 0.65, "La 4f": 0.045, "Sn 5s": 0.01, "Sn 5p": 0.11, "Si 3p": 0.12}}, "ground_state": {"method": "r²SCAN", "program": "our DFT code", "energy_above_hull_meV_per_atom": 63, "magnetic_order": "ferromagnetic"}, "notes_on_the_results": {"notes": ["Within 1.5 eV of the Fermi level the density of states, per eV and atom and averaged over about 0.1 eV, is highest (1.79) at the upper end of that range. Within 1.5 eV of the Fermi level it is lowest (0.45) at −0.30 eV.", "The remaining notes are on the crystal's structure and ground state.", "DFT often gives a metal weak moments that the real one lacks, so this one's may not be real."]}, "run_times": {"this_property": ["Our DFT code, r²SCAN single point with density of states (7 atoms, 9×9×9 k-mesh, 16×16×16 k-mesh for the density of states, spin-polarised): 4.8 min on 16 vCPUs (AMD EPYC)."]}}